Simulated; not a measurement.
{"title": "AsH₂C(CH₃)₃(g) → AsHC(CH₃)₃* + H*, at two bonded surface atoms (bare Ga and bare As) on GaAs(111)A-2×2", "sort": "dissociative adsorption", "process": "epitaxy on GaAs from the vapour, or its doping, pretreatment or contamination", "equation": "AsH₂C(CH₃)₃(g) → AsHC(CH₃)₃* + H*", "surface": "GaAs(111)A-2×2: one Ga vacancy in each 2×2 unit. It is clean. The site is two bonded surface atoms (Ga and As), which are bare. In the equation, * marks a group on the surface.", "molecules": ["tert-butylarsine"], "series": [{"series": "dissociative adsorption, as the face changes (reaction: AsH₂C(CH₃)₃(g) → AsHC(CH₃)₃* + H*; crystal: GaAs; cover of the other sites: none)", "what_changes": "the face", "here": "(111)A-2×2, at two bonded surface atoms (bare Ga and bare As)"}, {"series": "dissociative adsorption, as the reaction changes (crystal: GaAs; face: (111)A-2×2; cover of the other sites: none; at two bonded surface atoms (bare Ga and bare As))", "what_changes": "the reaction", "here": "AsH₂C(CH₃)₃(g) → AsHC(CH₃)₃* + H*"}, {"series": "dissociative adsorption, as the crystal changes (reaction: AsH₂C(CH₃)₃(g) → AsHC(CH₃)₃* + H*; face: (111)A-2×2; cover of the other sites: none; site: two bonded surface atoms)", "what_changes": "the crystal", "here": "GaAs, at two bonded surface atoms (bare Ga and bare As)"}], "method": {"slab": "The slab has 8 atomic layers, and was built at the bulk's r²SCAN+rVV10 lattice constants. Its lowest two layers are held, as is the underside's ending of H on three dangling bonds in four. The top's reconstruction and cover were chosen, and weren't tested against others. For this record DFT relaxed all but the 33 held atoms of the slab's 102 (Ga₄₅As₄₈H₉), in a periodic cell of 13.83 by 13.83 Å at 60° (1.66 nm²) that is 30 Å high.", "dft": "Plane-wave PAW DFT in our DFT code, with a cutoff of 510 eV (around which the plane waves fade out), a 2×2 mesh of k-points shifted from Γ by 0.5 and 0.5 of a step, Gaussian smearing of 0.02 eV and a dipole correction. Each gas is one molecule in a box, at the same cutoff. Structures were converged on r²SCAN+rVV10's own forces, to 0.03 eV/Å unless a doubt says otherwise, by our optimiser, in which a learned potential only chooses the next point. Each energy is then a single point with a search for lower electronic states, magnetic ones included. The values in HSE06-D3(BJ), rev-vdW-DF2, RPBE and ωB97M-V are such single points on r²SCAN+rVV10's structures, and not those methods' own minima or saddles. RPBE has no dispersion term, so can put a state that dispersion binds, as it does a large adsorbed molecule, far too high.", "search": "Paths were searched with the potential PET-MAD (PET-MAD-S 1.6, learned from r²SCAN without spin), with D3(BJ) added. From 2 choices of reacting atoms it relaxed 112 poses with the bonds half made, tried to climb from 16 of them to saddles, and drove the bonds from 10 other starts, and found 23 paths, repeats included. The choices were of these sorts: AsHC(CH₃)₃ goes to the Ga atom and H to the As atom; AsHC(CH₃)₃ goes to the As atom and H to the Ga atom. 3 of the lowest paths were then tried in DFT. The record gives one that runs downhill from the gas if there is one, and otherwise the lowest, preferring those without side reactions. Each saddle has a negative curvature in DFT, and was followed down on both sides. A lower path, or another reaction altogether, may exist. Any barrier between the gas and the path's start wasn't searched for in DFT.", "zero_point_terms": "They are harmonic, from the vibrations of 10 atoms at and around the reacting bonds, with all the others held. Each is for r²SCAN+rVV10's own states, and needn't suit a method whose value is between others. None is given for a value whose free molecule isn't wholly among those atoms.", "warnings": "The optimiser's points go through the program's interface for dynamics, which can warn of a trajectory's energy whenever the search jumps to an unrelated structure. A real change of electronic state at a given structure shows against its single point, and is then listed as a doubt."}, "known_errors": ["This sort of step missed our check against measurements. Against 3 measured activation energies of hydrides' and HCl's sticking on Si(001) and Ge(001), with zero-point terms added and the lowest of our mechanisms for each, r²SCAN+rVV10 was off by 0.33 eV on average (98% of their mean size), and too low in each. On the same structures the error was 0.26 eV (77%) in HSE06-D3(BJ), 0.21 eV (62%) in rev-vdW-DF2, 0.19 eV (57%) in RPBE. An apparent activation energy of sticking is only a rough measure of the saddle's energy from the gas.", "In 94 random steps of this kind, a second search with two to four times the tries found a path more than 0.1 eV lower, or one with no barrier, in 6, where barriers averaged 1.0 eV. Six slower ones hadn't ended, and neither search can find a mechanism that wasn't among its routes.", "On our structures, mostly of non-metals, VASP's single points repeated 133 of r²SCAN+rVV10's barriers to 0.008 eV on average (1% of their mean size), and 159 reaction energies to 0.012 eV (1%). A finer k-mesh moved such values by under 0.01 eV on average (under 1%), and by 0.17 eV at most.", "Energies are electronic ones, extrapolated to no smearing, with no zero-point, thermal or entropy terms and no spin–orbit coupling. They hold for this slab and coverage, and the slab's size wasn't varied for this case."], "reacting_bonds": {"site_and_mechanism": "AsHC(CH₃)₃ goes to the Ga atom and H to the As atom", "bonds_to_form": ["As103–Ga4", "H117–As13"], "bonds_to_break": ["As103–H117"]}, "outcome": "One saddle was found on the path.", "values": [{"quantity": "barrier", "definition": "The energy of the saddle less that of the path's start.", "eV": {"r²SCAN+rVV10": 1.14, "HSE06-D3(BJ)": 1.2, "rev-vdW-DF2": 1.12, "RPBE": 1.2, "ωB97M-V": 1.45}, "agreement": "The slab's 4 methods with dispersion span 0.33 eV, or 29% of r²SCAN+rVV10's value.", "zero_point_term_to_add_eV": {"r²SCAN+rVV10": -0.1}}, {"quantity": "saddle's energy from the gas", "definition": "The energy of the saddle less that of the reactants apart. It's negative where the saddle lies below the gas's level.", "eV": {"r²SCAN+rVV10": 0.38, "HSE06-D3(BJ)": 0.24, "rev-vdW-DF2": 0.53, "RPBE": 1.24, "ωB97M-V": 0.69}, "agreement": "The slab's 4 methods with dispersion agree on the sign, and span 0.45 eV, or 118% of r²SCAN+rVV10's value. RPBE, without dispersion, has the same sign as r²SCAN+rVV10."}, {"quantity": "reverse barrier", "definition": "The energy of the saddle less that of the path's end.", "eV": {"r²SCAN+rVV10": 1.0, "HSE06-D3(BJ)": 1.03, "rev-vdW-DF2": 0.91, "RPBE": 0.98, "ωB97M-V": 1.31}, "agreement": "The slab's 4 methods with dispersion span 0.40 eV, or 40% of r²SCAN+rVV10's value.", "zero_point_term_to_add_eV": {"r²SCAN+rVV10": -0.08}}, {"quantity": "largest rise", "definition": "Each method's own largest rise from one state to a later one, between the reactants and the products, among the states that it calculated. In r²SCAN+rVV10 it's from the path's start to the saddle.", "eV": {"r²SCAN+rVV10": 1.14, "HSE06-D3(BJ)": 1.2, "rev-vdW-DF2": 1.12, "RPBE": 1.24, "ωB97M-V": 1.45}, "agreement": "The slab's 4 methods with dispersion span 0.33 eV, or 29% of r²SCAN+rVV10's value.", "zero_point_term_to_add_eV": {"r²SCAN+rVV10": -0.1}}, {"quantity": "adsorption energy", "definition": "The energy of the path's start less that of the reactants apart. It's negative where the gas binds, before it reacts. Only places near the reacting sites were searched.", "eV": {"r²SCAN+rVV10": -0.76, "HSE06-D3(BJ)": -0.96, "rev-vdW-DF2": -0.6, "RPBE": 0.04, "ωB97M-V": -0.76}, "agreement": "The slab's 4 methods with dispersion agree on the sign, and span 0.36 eV, or 47% of r²SCAN+rVV10's value. RPBE, without dispersion, has the opposite sign to r²SCAN+rVV10."}, {"quantity": "reaction energy", "definition": "The energy of the path's end less that of the reactants apart. It's negative where the step releases energy. The product is the minimum in which this path ends, and may not be the lowest.", "eV": {"r²SCAN+rVV10": -0.62, "HSE06-D3(BJ)": -0.79, "rev-vdW-DF2": -0.39, "RPBE": 0.26, "ωB97M-V": -0.62}, "agreement": "The slab's 4 methods with dispersion agree on the sign, and span 0.40 eV, or 65% of r²SCAN+rVV10's value. RPBE, without dispersion, has the opposite sign to r²SCAN+rVV10."}], "rate_constants": {"about": "log₁₀ of rates in s⁻¹ over one saddle at one site, by harmonic transition-state theory. Each takes its method's energies, and r²SCAN+rVV10's quantum vibrations of the atoms that the zero-point terms cover, with those under 50 cm⁻¹ raised to that. The spread is that of the methods with dispersion. It isn't the whole error, since tunnelling, other paths, anharmonic motion and the other atoms' entropy are left out. None is given where a barrier is too low for the theory, or from a molecule that the method binds by under 3kT. They haven't been checked against measurements, and aren't rates of growth or etching.", "tables": [{"of": "From the path's start over the saddle. The molecule can desorb instead, so this doesn't rank gases by how readily they react.", "rates": [{"celsius": 400, "log10_per_second": {"r²SCAN+rVV10": 4.8, "HSE06-D3(BJ)": 4.4, "rev-vdW-DF2": 4.9, "RPBE": null, "ωB97M-V": 2.5}, "spread_in_decades": 2.4}, {"celsius": 550, "log10_per_second": {"r²SCAN+rVV10": 6.3, "HSE06-D3(BJ)": 5.9, "rev-vdW-DF2": 6.4, "RPBE": null, "ωB97M-V": 4.4}, "spread_in_decades": 2.0}, {"celsius": 700, "log10_per_second": {"r²SCAN+rVV10": 7.3, "HSE06-D3(BJ)": 7.0, "rev-vdW-DF2": 7.4, "RPBE": null, "ωB97M-V": 5.7}, "spread_in_decades": 1.7}]}, {"of": "Backwards from the path's end over the saddle.", "rates": [{"celsius": 400, "log10_per_second": {"r²SCAN+rVV10": 5.9, "HSE06-D3(BJ)": 5.6, "rev-vdW-DF2": 6.5, "RPBE": 6.0, "ωB97M-V": 3.6}, "spread_in_decades": 2.9}, {"celsius": 550, "log10_per_second": {"r²SCAN+rVV10": 7.2, "HSE06-D3(BJ)": 7.0, "rev-vdW-DF2": 7.7, "RPBE": 7.3, "ωB97M-V": 5.3}, "spread_in_decades": 2.4}, {"celsius": 700, "log10_per_second": {"r²SCAN+rVV10": 8.1, "HSE06-D3(BJ)": 7.9, "rev-vdW-DF2": 8.5, "RPBE": 8.2, "ωB97M-V": 6.5}, "spread_in_decades": 2.0}]}]}, "states": {"about": "All of these are r²SCAN+rVV10's, unless a key names another method. An atom's number is its place in the cell, and a bonded neighbour is any atom within about 1.3 times the sum of the covalent radii, which at a saddle can be a mere contact. Energies count from the surface before the step, with any arriving gas far away. An imaginary wavenumber is from DFT's curvature along a direction that the optimiser's model gave, so its size is a lower limit. Stiff vibrations are the harmonic ones above 1300 cm⁻¹, of the atoms around the reacting bonds alone. A slab's gap and edges are those of the whole thin slab at its k-points, surface states and underside included, so they aren't the material's own. Those points omit Γ, so they can overstate even the slab's gap, and serve only to compare states. Where a molecule has no bound empty level, its LUMO is a state of its box. The dipole is the whole cell's, and is positive where its positive end is on top.", "in_order": [{"state": "the surface before the step", "is": "a minimum", "bonded_neighbours_Å": {"Ga4": "As13 2.40, As17 2.40, As14 2.49", "As13": "Ga4 2.40, Ga3 2.40, Ga25 2.50"}, "bader_charges_e": {"Ga4": 0.63, "As13": -0.56}, "gap_eV": {"r²SCAN+rVV10": 1.33, "HSE06-D3(BJ)": 1.68}, "band_edges_from_the_vacuum_eV": {"r²SCAN+rVV10": {"highest_filled": -4.57, "lowest_empty": -3.23}, "HSE06-D3(BJ)": {"highest_filled": -4.68, "lowest_empty": -2.99}}, "dipole_e_Å": 0.04}, {"state": "the arriving gas", "is": "a molecule of AsC₄H₁₁", "lengths_Å": {"As103–H117": 1.52}, "stiff_vibrations_per_cm": [2159, 2173], "bonded_neighbours_Å": {"As103": "H118 1.52, H117 1.52, C104 2.01", "H117": "As103 1.52"}, "bader_charges_e": {"As103": 0.73, "H117": -0.27}, "homo_lumo_gap_eV": {"r²SCAN+rVV10": 5.76, "HSE06-D3(BJ)": 5.99}}, {"state": "the path's start", "is": "a minimum", "energy_eV": -0.76, "lengths_Å": {"As103–Ga4": 2.63, "H117–As13": 3.82, "As103–H117": 1.51}, "stiff_vibrations_per_cm": [2189, 2215], "bonded_neighbours_Å": {"Ga4": "As17 2.43, As13 2.43, As14 2.51, As103 2.63", "As13": "Ga3 2.39, Ga4 2.43, Ga25 2.48", "As103": "H117 1.51, H118 1.51, C104 1.99, Ga4 2.63", "H117": "As103 1.51"}, "bader_charges_e": {"Ga4": 0.67, "As13": -0.59, "As103": 0.73, "H117": -0.23, "sum over the atoms from the gas": 0.13}, "gap_eV": {"r²SCAN+rVV10": 1.34, "HSE06-D3(BJ)": 1.69}, "dipole_e_Å": 0.7}, {"state": "the saddle", "is": "a saddle", "energy_eV": 0.38, "lengths_Å": {"As103–Ga4": 2.49, "H117–As13": 1.75, "As103–H117": 1.9}, "angles_deg": {"H117–As103–Ga4": 76, "As103–H117–As13": 122}, "imaginary_wavenumber_per_cm": 760, "stiff_vibrations_per_cm": [2113], "bonded_neighbours_Å": {"Ga4": "As17 2.42, As13 2.46, As103 2.49, As14 2.51", "As13": "H117 1.75, Ga3 2.39, Ga4 2.46, Ga25 2.47", "As103": "H118 1.52, H117 1.90, C104 2.00, Ga4 2.49", "H117": "As13 1.75, As103 1.90"}, "bader_charges_e": {"Ga4": 0.68, "As13": -0.56, "As103": 0.3, "H117": 0.0, "sum over the atoms from the gas": -0.1}, "gap_eV": {"r²SCAN+rVV10": 1.34, "HSE06-D3(BJ)": 1.7}, "dipole_e_Å": 0.34}, {"state": "the path's end", "is": "a minimum", "energy_eV": -0.62, "lengths_Å": {"As103–Ga4": 2.43, "H117–As13": 1.51, "As103–H117": 4.04}, "stiff_vibrations_per_cm": [2139, 2149], "bonded_neighbours_Å": {"Ga4": "As103 2.43, As17 2.45, As13 2.49, As14 2.50", "As13": "H117 1.51, Ga3 2.40, Ga25 2.46, Ga4 2.49", "As103": "H118 1.52, C104 2.02, Ga4 2.43", "H117": "As13 1.51"}, "bader_charges_e": {"Ga4": 0.7, "As13": -0.32, "As103": 0.25, "H117": -0.17, "sum over the atoms from the gas": -0.4}, "gap_eV": {"r²SCAN+rVV10": 1.33, "HSE06-D3(BJ)": 1.69}, "dipole_e_Å": 0.01}]}, "structures": {"about": "Positions in Å of the reacting groups and the atoms that hold them, with the vacuum along +z. The slab is periodic in its plane, so two bonded atoms may be printed a cell apart. The minima and saddles are r²SCAN+rVV10's.", "the path's start": "Ga3 12.58 2.15 17.43; Ga4 9.37 4.00 17.67; As13 10.23 1.74 17.40; As14 6.89 3.99 17.28; As17 10.24 6.25 17.40; Ga25 10.37 1.98 14.94; As103 9.05 3.91 20.28; C104 10.56 4.29 21.53; C105 10.77 5.80 21.53; H106 11.63 6.04 22.16; H107 10.97 6.18 20.53; H108 9.90 6.33 21.93; C109 10.22 3.78 22.93; H110 11.05 4.01 23.60; H111 9.32 4.26 23.32; H112 10.06 2.70 22.94; C113 11.78 3.57 20.97; H114 12.64 3.75 21.62; H115 11.63 2.49 20.90; H116 12.04 3.94 19.97; H117 8.62 2.55 20.77; H118 7.95 4.70 20.94", "the saddle": "Ga3 12.69 2.16 17.44; Ga4 9.34 4.10 17.89; As13 10.31 1.92 17.27; As14 6.91 4.02 17.27; As17 10.25 6.30 17.47; Ga25 10.35 1.94 14.80; As103 9.13 2.93 20.08; C104 10.52 3.42 21.44; C105 10.35 4.89 21.81; H106 11.11 5.17 22.55; H107 10.46 5.54 20.94; H108 9.37 5.08 22.26; C109 10.35 2.52 22.65; H110 11.12 2.77 23.40; H111 9.38 2.66 23.12; H112 10.46 1.47 22.39; C113 11.88 3.20 20.78; H114 12.68 3.45 21.49; H115 12.02 2.15 20.48; H116 12.01 3.83 19.90; H117 9.65 1.57 18.86; H118 7.87 3.19 20.89", "the path's end": "Ga3 12.79 2.12 17.48; Ga4 9.22 4.14 18.19; As13 10.40 2.16 17.24; As14 6.89 4.00 17.27; As17 10.23 6.24 17.44; Ga25 10.36 1.99 14.79; As103 8.78 3.58 20.52; C104 10.43 4.25 21.49; C105 10.55 5.77 21.44; H106 11.45 6.09 21.98; H107 10.62 6.14 20.42; H108 9.69 6.25 21.92; C109 10.30 3.78 22.93; H110 11.17 4.11 23.51; H111 9.41 4.21 23.41; H112 10.23 2.70 23.00; C113 11.64 3.61 20.83; H114 12.55 3.83 21.41; H115 11.55 2.52 20.78; H116 11.79 3.99 19.82; H117 9.95 0.83 17.80; H118 7.94 4.84 20.73"}, "run_times": ["relaxations with the learned potential PET-MAD and D3(BJ) (102 atoms): 23 s on 8 vCPUs (AMD EPYC).", "search for the step's paths with the learned potential PET-MAD and D3(BJ) (118 atoms): 1,802 s on 16 vCPUs (AMD EPYC).", "r²SCAN+rVV10 relaxation in our DFT code, with the learned potential PET-MAD choosing the steps, 4 runs (102 to 118 atoms): 148 to 522 s each on 16 vCPUs (AMD EPYC, Intel Xeon).", "r²SCAN+rVV10 single point in our DFT code, with a search for lower electronic states, 7 runs (102 to 118 atoms): 256 to 477 s each on 16 vCPUs (AMD EPYC, Intel Xeon).", "r²SCAN+rVV10 relaxation of a molecule in our DFT code, with the learned potential PET-MAD choosing the steps (16 atoms): 36 s on 8 vCPUs (AMD EPYC).", "r²SCAN+rVV10 single point of a molecule in our DFT code, with a search for lower electronic states (16 atoms): 24 s on 8 vCPUs (AMD EPYC).", "r²SCAN+rVV10 search for saddles and their ends in our DFT code, with the learned potential PET-MAD choosing the steps (118 atoms): 4,329 s on 16 vCPUs (Intel Xeon).", "rev-vdW-DF2 single point of a molecule in our DFT code, with a search for lower electronic states (16 atoms): 18 s on 8 vCPUs (AMD EPYC).", "RPBE single point of a molecule in our DFT code, with a search for lower electronic states (16 atoms): 15 s on 8 vCPUs (AMD EPYC).", "HSE06-D3(BJ) single point of a molecule in our DFT code, with a search for lower electronic states (16 atoms): 27 s on 8 vCPUs (AMD EPYC).", "ωB97M-V single point of a molecule in our DFT code, with a search for lower electronic states (16 atoms): 60 s on 8 vCPUs (AMD EPYC).", "rev-vdW-DF2 single point in our DFT code, with a search for lower electronic states (102 atoms): 386 s on 16 vCPUs (Intel Xeon).", "RPBE single point in our DFT code, with a search for lower electronic states (102 atoms): 469 s on 16 vCPUs (AMD EPYC 9755).", "HSE06-D3(BJ) single point in our DFT code, with a search for lower electronic states (102 atoms): 1,688 s on 32 vCPUs (AMD EPYC 9755).", "ωB97M-V single point in our DFT code, with a search for lower electronic states (102 atoms): 7,367 s on 32 vCPUs (AMD EPYC 9755).", "rev-vdW-DF2 single points on 3 structures in our DFT code, with a search for lower electronic states (118 atoms): 1,201 s on 16 vCPUs (Intel Xeon).", "RPBE single points on 3 structures in our DFT code, with a search for lower electronic states (118 atoms): 852 s on 16 vCPUs (Intel Xeon).", "HSE06-D3(BJ) single points on 3 structures in our DFT code, with a search for lower electronic states (118 atoms): 123 s on one H100.", "ωB97M-V single points on 3 structures in our DFT code, with a search for lower electronic states (118 atoms): 392 s on one H100.", "r²SCAN+rVV10 force constants by finite differences in our DFT code, 4 runs (102 to 118 atoms): 1,575 to 5,426 s each on 16 vCPUs (AMD EPYC, AMD EPYC 9755, Intel Xeon).", "r²SCAN+rVV10 force constants by finite differences in our DFT code (16 atoms): 74 s on 8 vCPUs (AMD EPYC)."]}